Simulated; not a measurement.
{"material": "amorphous Mg₀.₅P₀.₅O₁.₀₇N₀.₄₆ on GaN", "family": "amorphous insulators on GaN and silicon carbide", "design": {"channel": "GaN", "host": "P", "guest": "Mg", "share": 0.5, "nitrogen": 0.3}, "what": "one cell of amorphous Mg₀.₅P₀.₅O₁.₀₇N₀.₄₆", "formula": "Mg24N22O51P24", "method": "Quenched from the melt with the learned potential PET-MAD, which also gave the vibrations, and relaxed with its cell in r²SCAN (our DFT code). The gap with vibrations is from one snapshot, so its difference from the gap at rest is noisy. A gap is at Γ. It passes over one filled level for every 20 anions, and up to as many empty ones that are spread over fewer than ten atoms. The optical permittivity is from r²SCAN in VASP.", "check_against_measurements": {"summary": "Barriers for holes were compared with 18 photoemission values from three groups, mostly of simple oxides on GaN. A change of insulator within one group's values was 0.63 eV off, against 1.03 eV for predicting no change, but among the metal oxides alone it was hardly better than predicting no change. Barriers for electrons failed the same check (1.6 eV off, no better than no change), and oxynitrides, the interface's own dipole and the other properties are unchecked.", "properties": {"barrier for holes": {"bar": "missed, with an error in a change of 0.63 eV, where 0.5 was allowed and predicting no change gives 1.03", "least_change_taken_as_resolved": "0.65 eV"}}, "failed": {"barrier for electrons": "an error in a change of 1.63 eV, against a bar of 0.50 and 1.60 for predicting no change"}}, "known_limit": "Against 12 measured cases on GaN and SiC, ten of this method's conduction edges were within about 0.8 eV, as often high as low. MgO's was about 3 eV too low, and that of an oxide of Al and Ti 1.5 eV too high. So a change in the barrier for electrons between insulators was no better than predicting none.", "caveats": ["By our own rule, a cell is partly crystallised if its cations' strongest Bragg peak is over half a perfect crystal's. Glassy ones have 0.15 to 0.4 of it, and some lie between.", "The hybrid's gaps of these glasses can miss those of real films by about 2 eV either way. Silica's is 9.9 eV against a measured 8.9 (Afanas'ev and Stesmans, 2000), and MgO's barriers on GaN are 2.3 eV for holes and 0.1 for electrons, against a measured 1.2 and 2.8 (Supardan and colleagues, 2019)."], "quench_ps": 14.1, "partly_crystallised": false, "density_g_cm3": 2.6, "optical_permittivity_zz": 2.601, "gap_ev": {"r2scan": 4.242, "hse06": 5.154, "dielectric_dependent_pbe0": 7.109, "dielectric_dependent_pbe0_with_vibrations": 6.988}, "cations": {"Mg": {"anions_around": 4.833, "median_bond_angstrom": 2.077}, "P": {"anions_around": 4.0, "median_bond_angstrom": 1.582}}, "largest_force_left_ev_angstrom": 0.022, "structure_from_learned_potential": {"lattice_angstrom": [[11.745, 0.0, 0.0], [0.0, 11.745, 0.0], [0.0, 0.0, 11.745]], "sites_fractional": [["O", 0.5376, 0.9648, 0.8065], ["Mg", 0.0445, 0.809, 0.9526], ["N", 0.4126, 0.135, 0.7513], ["O", 0.8714, 0.2762, 0.5262], ["Mg", 0.8631, 0.0712, 0.6912], ["O", 0.3232, 0.7659, 0.2789], ["Mg", 0.9918, 0.393, 0.5388], ["P", 0.4431, 0.6268, 0.6377], ["O", 0.8142, 0.9495, 0.7922], ["Mg", 0.5463, 0.7935, 0.0907], ["O", 0.6469, 0.8334, 0.5268], ["O", 0.2938, 0.6214, 0.0472], ["N", 0.6758, 0.5457, 0.842], ["P", 0.0654, 0.574, 0.3291], ["O", 0.7788, 0.8131, 0.1955], ["N", 0.1889, 0.1536, 0.7471], ["O", 0.463, 0.204, 0.0868], ["O", 0.792, 0.3692, 0.3178], ["P", 0.0713, 0.1672, 0.6735], ["P", 0.3126, 0.9279, 0.9637], ["O", 0.2473, 0.5747, 0.8503], ["O", 0.1474, 0.6042, 0.4255], ["N", 0.4663, 0.5529, 0.9395], ["N", 0.4817, 0.7539, 0.4207], ["N", 0.5675, 0.637, 0.5806], ["Mg", 0.3773, 0.432, 0.8177], ["P", 0.7057, 0.1259, 0.0562], ["O", 0.7827, 0.2876, 0.7204], ["Mg", 0.393, 0.1109, 0.3915], ["Mg", 0.3091, 0.6478, 0.3977], ["O", 0.4583, 0.5082, 0.6974], ["P", 0.4157, 0.5578, 0.0682], ["N", 0.6588, 0.2255, 0.5497], ["Mg", 0.7507, 0.6904, 0.8854], ["P", 0.9274, 0.0339, 0.0757], ["O", 0.8779, 0.3594, 0.8998], ["N", 0.0921, 0.2556, 0.5703], ["Mg", 0.5502, 0.3385, 0.1456], ["O", 0.0185, 0.0555, 0.6358], ["P", 0.9063, 0.3282, 0.7788], ["O", 0.1964, 0.875, 0.9767], ["N", 0.8233, 0.0894, 0.0018], ["O", 0.5473, 0.0626, 0.4688], ["P", 0.1943, 0.2387, 0.481], ["O", 0.1652, 0.1849, 0.3651], ["P", 0.1941, 0.5609, 0.9686], ["O", 0.137, 0.5106, 0.2334], ["Mg", 0.3754, 0.7013, 0.8775], ["O", 0.2552, 0.2494, 0.1116], ["Mg", 0.8062, 0.2024, 0.2653], ["P", 0.3555, 0.1355, 0.1135], ["O", 0.3232, 0.3253, 0.6951], ["O", 0.4183, 0.7193, 0.7232], ["O", 0.5135, 0.8685, 0.2309], ["N", 0.9812, 0.2116, 0.7753], ["P", 0.8105, 0.8113, 0.0666], ["Mg", 0.6813, 0.968, 0.8916], ["O", 0.4958, 0.4023, 0.4882], ["O", 0.3987, 0.9461, 0.6395], ["O", 0.9621, 0.2756, 0.2524], ["N", 0.987, 0.6674, 0.276], ["O", 0.726, 0.1077, 0.37], ["O", 0.7288, 0.4304, 0.5672], ["Mg", 0.3475, 0.4282, 0.5638], ["P", 0.7738, 0.8904, 0.5322], ["O", 0.4867, 0.6326, 0.142], ["N", 0.6986, 0.6495, 0.3965], ["O", 0.8138, 0.8807, 0.408], ["P", 0.8588, 0.8258, 0.7537], ["P", 0.589, 0.4793, 0.9164], ["O", 0.386, 0.9397, 0.3883], ["Mg", 0.4912, 0.9112, 0.5174], ["Mg", 0.982, 0.6016, 0.1206], ["Mg", 0.7967, 0.3837, 0.0401], ["N", 0.8563, 0.8253, 0.6153], ["O", 0.342, 0.602, 0.558], ["O", 0.6635, 0.0482, 0.1507], ["N", 0.1796, 0.4323, 0.0071], ["O", 0.5741, 0.4184, 0.292], ["O", 0.3393, 0.0913, 0.2299], ["O", 0.4079, 0.2911, 0.3216], ["Mg", 0.7523, 0.9654, 0.2697], ["P", 0.4248, 0.834, 0.3194], ["O", 0.7154, 0.2486, 0.1166], ["Mg", 0.0683, 0.1483, 0.2242], ["P", 0.9152, 0.3968, 0.2788], ["O", 0.2294, 0.3647, 0.4541], ["N", 0.0475, 0.0924, 0.0578], ["O", 0.5424, 0.3665, 0.862], ["P", 0.4258, 0.997, 0.7522], ["O", 0.8967, 0.054, 0.2097], ["N", 0.2994, 0.1704, 0.5429], ["N", 0.9815, 0.4639, 0.3769], ["O", 0.3244, 0.9422, 0.829], ["N", 0.6948, 0.824, 0.9931], ["O", 0.6366, 0.4431, 0.0365], ["O", 0.3787, 0.4997, 0.3413], ["N", 0.3826, 0.4292, 0.1119], ["Mg", 0.6924, 0.4784, 0.402], ["Mg", 0.1012, 0.1481, 0.9065], ["Mg", 0.8399, 0.7282, 0.3314], ["P", 0.289, 0.3583, 0.036], ["N", 0.9219, 0.8953, 0.0486], ["O", 0.9009, 0.4552, 0.1585], ["O", 0.9811, 0.8111, 0.7994], ["O", 0.406, 0.8372, 0.9901], ["N", 0.7444, 0.0199, 0.569], ["N", 0.3295, 0.054, 0.0108], ["O", 0.9517, 0.4218, 0.7035], ["Mg", 0.4841, 0.2076, 0.9013], ["Mg", 0.6368, 0.5119, 0.6798], ["O", 0.3361, 0.3074, 0.9262], ["O", 0.0894, 0.6344, 0.9892], ["Mg", 0.253, 0.4005, 0.2865], ["P", 0.669, 0.106, 0.4895], ["P", 0.4649, 0.402, 0.3631], ["P", 0.3067, 0.1932, 0.6828], ["P", 0.602, 0.7059, 0.4663], ["P", 0.76, 0.3033, 0.5833], ["O", 0.8622, 0.691, 0.0311], ["O", 0.6252, 0.1288, 0.9521]]}, "structure_after_r2scan": {"lattice_angstrom": [[11.196, -0.312, -0.066], [-0.312, 11.626, -0.074], [-0.066, -0.074, 12.033]], "sites_fractional": [["O", 0.5549, 0.9736, 0.7859], ["Mg", 0.0398, 0.8023, 0.9568], ["N", 0.4139, 0.1367, 0.7554], ["O", 0.8821, 0.2969, 0.5133], ["Mg", 0.7722, 0.1164, 0.7076], ["O", 0.3318, 0.7493, 0.2613], ["Mg", 0.0154, 0.4089, 0.5335], ["P", 0.4333, 0.6196, 0.6395], ["O", 0.8034, 0.9687, 0.7769], ["Mg", 0.5654, 0.8, 0.1015], ["O", 0.6425, 0.8426, 0.5267], ["O", 0.312, 0.6251, 0.0455], ["N", 0.6993, 0.5475, 0.83], ["P", 0.0612, 0.6065, 0.3348], ["O", 0.7623, 0.815, 0.1837], ["N", 0.1786, 0.1411, 0.7581], ["O", 0.4781, 0.2103, 0.092], ["O", 0.7897, 0.3712, 0.3085], ["P", 0.0525, 0.1171, 0.693], ["P", 0.3234, 0.9298, 0.9632], ["O", 0.2495, 0.554, 0.8625], ["O", 0.1438, 0.6307, 0.4349], ["N", 0.4908, 0.5673, 0.9385], ["N", 0.469, 0.7494, 0.4263], ["N", 0.5641, 0.644, 0.587], ["Mg", 0.3746, 0.4306, 0.8253], ["P", 0.7084, 0.1277, 0.0468], ["O", 0.7828, 0.3023, 0.703], ["Mg", 0.37, 0.1017, 0.3832], ["Mg", 0.3135, 0.6347, 0.3922], ["O", 0.4567, 0.5035, 0.6997], ["P", 0.4384, 0.5635, 0.0639], ["N", 0.6554, 0.2397, 0.5338], ["Mg", 0.7826, 0.6939, 0.8802], ["P", 0.936, 0.0412, 0.074], ["O", 0.8966, 0.3522, 0.8822], ["N", 0.057, 0.1387, 0.5635], ["Mg", 0.5741, 0.3531, 0.1386], ["O", 0.0184, 0.9814, 0.7198], ["P", 0.9202, 0.3155, 0.7647], ["O", 0.2015, 0.8705, 0.9747], ["N", 0.8272, 0.0839, 0.996], ["O", 0.531, 0.0648, 0.4662], ["P", 0.1673, 0.1925, 0.4966], ["O", 0.1702, 0.1504, 0.3743], ["P", 0.2, 0.5547, 0.9806], ["O", 0.1396, 0.5527, 0.2397], ["Mg", 0.3887, 0.7016, 0.8792], ["O", 0.2653, 0.2464, 0.1223], ["Mg", 0.813, 0.2023, 0.2603], ["P", 0.3638, 0.1383, 0.1143], ["O", 0.312, 0.3213, 0.7074], ["O", 0.3998, 0.711, 0.7221], ["O", 0.5338, 0.8712, 0.2501], ["N", 0.9465, 0.1805, 0.7547], ["P", 0.8156, 0.8138, 0.0637], ["Mg", 0.6853, 0.964, 0.8963], ["O", 0.4898, 0.4099, 0.4797], ["O", 0.3872, 0.9466, 0.6406], ["O", 0.9854, 0.2903, 0.2625], ["N", 0.9774, 0.692, 0.2816], ["O", 0.7084, 0.1151, 0.3558], ["O", 0.7368, 0.448, 0.5582], ["Mg", 0.3442, 0.4071, 0.5701], ["P", 0.7729, 0.9101, 0.5224], ["O", 0.5139, 0.637, 0.1423], ["N", 0.6928, 0.6549, 0.4016], ["O", 0.8037, 0.899, 0.3989], ["P", 0.9, 0.8965, 0.7251], ["P", 0.6086, 0.4865, 0.9106], ["O", 0.3696, 0.9281, 0.3818], ["Mg", 0.4737, 0.9104, 0.5164], ["Mg", 0.997, 0.6154, 0.1323], ["Mg", 0.8251, 0.3806, 0.0248], ["N", 0.8628, 0.8524, 0.6043], ["O", 0.333, 0.5816, 0.5564], ["O", 0.6507, 0.046, 0.1312], ["N", 0.1775, 0.4314, 0.0352], ["O", 0.5554, 0.4185, 0.2877], ["O", 0.3445, 0.0729, 0.2171], ["O", 0.4021, 0.263, 0.3378], ["Mg", 0.7079, 0.9633, 0.2635], ["P", 0.4243, 0.8273, 0.3192], ["O", 0.7309, 0.2497, 0.109], ["Mg", 0.0753, 0.141, 0.2282], ["P", 0.9196, 0.4061, 0.2764], ["O", 0.1657, 0.3326, 0.4864], ["N", 0.0621, 0.1045, 0.0604], ["O", 0.5429, 0.3715, 0.866], ["P", 0.4302, 0.9988, 0.7481], ["O", 0.8987, 0.0649, 0.203], ["N", 0.2939, 0.1683, 0.5566], ["N", 0.9898, 0.4782, 0.3741], ["O", 0.336, 0.9355, 0.8318], ["N", 0.7035, 0.8176, 0.98], ["O", 0.6662, 0.4513, 0.0249], ["O", 0.3386, 0.4646, 0.3422], ["N", 0.407, 0.4317, 0.0991], ["Mg", 0.6787, 0.4811, 0.3986], ["Mg", 0.1712, 0.1425, 0.9344], ["Mg", 0.8251, 0.7459, 0.3262], ["P", 0.2929, 0.359, 0.0476], ["N", 0.9336, 0.9008, 0.0545], ["O", 0.9128, 0.4587, 0.1577], ["O", 0.9296, 0.8001, 0.8068], ["O", 0.4237, 0.8503, 0.9962], ["N", 0.742, 0.04, 0.5558], ["N", 0.333, 0.0655, 0.0001], ["O", 0.9961, 0.3994, 0.6976], ["Mg", 0.4801, 0.2114, 0.9074], ["Mg", 0.6411, 0.5185, 0.6747], ["O", 0.318, 0.2998, 0.934], ["O", 0.0955, 0.632, 0.9935], ["Mg", 0.1699, 0.4071, 0.3247], ["P", 0.6587, 0.1169, 0.4756], ["P", 0.4458, 0.3856, 0.3605], ["P", 0.2997, 0.1883, 0.6915], ["P", 0.5968, 0.7089, 0.4732], ["P", 0.7659, 0.3207, 0.5668], ["O", 0.8775, 0.6969, 0.0317], ["O", 0.6292, 0.1354, 0.9408]]}, "run_times": ["r²SCAN and HSE06 on the channel's crystal in our DFT code (4 atoms): 11 s on 16 vCPUs (Intel Xeon).", "melt, quench and vibrations of the glass with PET-MAD, 6 runs (121 atoms): 2,279 to 2,844 s each on 4 vCPUs (AMD EPYC).", "r²SCAN relaxation of the glass in our DFT code, 5 runs (121 atoms): 239 to 877 s each on 16 vCPUs (Intel Xeon).", "levels of the glass in our DFT code, once with HSE06 and twice with dielectric-dependent PBE0, 5 runs (121 atoms): 383 to 745 s each on 16 vCPUs (Intel Xeon).", "r²SCAN relaxation of the glass in our DFT code, with no result: 961 s on 16 vCPUs (Intel Xeon).", "melt and quench of the insulator on the channel with PET-MAD, 10 runs (307 atoms): 834 to 2,052 s each on 16 vCPUs (AMD EPYC, Intel Xeon).", "r²SCAN relaxation of the stack in our DFT code, 10 runs (397 atoms): 475 to 2,145 s each on 16 vCPUs (Intel Xeon)."]}